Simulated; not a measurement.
{"formula": "W2MnFe3", "space_group": "P6_3/mmc", "property": "magnetic ground state among collinear orders", "method": {"name": "r²SCAN", "program": "dft", "known_error": "On metals of V to Ni other than oxides and halides in our tests, it told rightly whether a magnet has a net moment or is an antiferromagnet in 82 of 96, made strong magnets' net moments 14% too large on average, and gave moments to 13 of 22 that have no magnetic order. Its competing phases and elements may have used any of our builds. Put on one zero, their energies agreed within 0.13 meV per atom in nine of ten, but about one magnetic run in fifty ended in another state."}, "notes": ["The moments are spins alone, and a site's is that within a sphere whose radius is about 0.4 of its atom's shortest bond.", "The values with spin–orbit coupling rest on a further run, with no atom moved and the spins started along c. All the others leave it out.", "Moments that are too large can reverse the polarisation's sign, as they do in iron.", "r²SCAN puts the magnetic metals Cr, Fe and Co too low in energy beside many of their compounds, so one that has been made can seem unstable, most of all where that element is among its competing phases.", "In our tests r²SCAN made most magnetic metals' net moments too large, a few by over half. A weak moment can be several times too large, and even a large one may not be real."], "caution": "Some of these results are doubtful; see the notes after them.", "structure": {"cell": {"a": 4.704, "c": 7.862}, "sites": [["W", "4f", "1/3", "2/3", 0.0684], ["Mn", "2a", 0, 0, 0], ["Fe", "6h", 0.8274, 0.6548, 0.25]], "relaxed_in": "r²SCAN", "starting_structure": "a calculated one from the Open Quantum Materials Database"}, "values": {"magnetic_order": "ferrimagnetic", "kind_of_order_is_decided_in_this_method": true, "net_moment_μB_per_formula_unit": 2.13, "magnetisation_T": 0.33, "site_moments_μB": {"Mn": -2.97, "Fe": 1.76}, "spin_polarisation_at_fermi_level_percent": -21, "with_spin_orbit": {"sizes_of_spin_moments_μB": {"Mn": 2.97, "Fe": 1.76}, "net_spin_moment_μB_per_formula_unit": 2.11}, "without_it_on_the_same_k_points": {"sizes_of_spin_moments_μB": {"Mn": 2.97, "Fe": 1.76}, "net_spin_moment_μB_per_formula_unit": 2.11}, "list_of_orders": [{"order": "the ground state's order (spins opposed in none of the Fe–Fe pairs at 2.27 Å, all of the Fe–Mn pairs at 2.42 Å and none of the Fe–Fe pairs at 2.44 Å)", "energy_meV_per_magnetic_atom": -97}, {"order": "spins opposed in none of the Fe–Fe pairs at 2.27 Å, half of the Fe–Mn pairs at 2.42 Å and none of the Fe–Fe pairs at 2.44 Å (2.2 μB on Fe)", "energy_meV_per_magnetic_atom": -60}, {"order": "spins opposed in 2/3 of the Fe–Fe pairs at 2.27 Å, all of the Fe–Mn pairs at 2.42 Å and none of the Fe–Fe pairs at 2.44 Å", "energy_meV_per_magnetic_atom": -11.3}, {"order": "parallel spins (2.4 μB on Fe)", "energy_meV_per_magnetic_atom": 0}]}, "ground_state": {"method": "r²SCAN", "program": "dft", "energy_above_hull_meV_per_atom": 137}, "notes_on_the_results": {"notes": ["By their coarse meshes of k-points, the list's energies can be several meV off.", "The polarisation is averaged over about 0.1 eV, and is negative since it favours the minority spin.", "Spins are parallel out to 2.27 Å, and opposed in all of the Fe–Mn pairs at 2.42 Å and in none of the Fe–Fe pairs at 2.44 Å.", "This is the lowest state found from 39 collinear starts. The list's distances and energies, per Mn or Fe atom, are from rougher runs with fewer k-points, on one structure close to the final one. With the two compared states relaxed and with the full k-points, this state lies 58 meV per Mn or Fe atom below parallel spins. The list leaves out further states, from +17.9 up."]}}